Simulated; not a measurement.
{"formula": "Y3BiO3", "space_group": "C2/m", "property": "point defect", "of": {"defect": "O vacancy", "site": ["O", "4i", 0.3374, 0, 0.9857]}, "method": {"name": "r²SCAN supercell at one k-point, searched from several starting structures in PBEsol, corrected for its size, and set against HSE06's band edges", "program": "VASP 6.6.1, with our DFT code for the band edges and the permittivity, and pydefect 0.10.1 for the correction", "known_error": "Seven anion vacancies' levels were 0.6 eV from measured ones on average; formation energies were 0.5 eV off for Schottky and Frenkel pairs, nearly all in halides, and a like calculation of neutral oxygen vacancies was 0.8 eV off."}, "caution": "Some of these results are doubtful; see the notes after them.", "values": {"host_band_gap_eV": 0.71, "stable_charges": [0, -1, -2], "further_charges_may_be_stable": true, "transition_levels": [{"charges": "0/-1", "above_valence_band_eV": 0.29, "below_conduction_band_eV": 0.42}, {"charges": "-1/-2", "above_valence_band_eV": 0.44, "below_conduction_band_eV": 0.27}], "formation_energy_with_fermi_level_at_valence_band_top_eV": {"0": 0.27, "-1": 0.56, "-2": 1.0}, "formation_energy_with_fermi_level_in_mid_gap_eV": 0.21, "growth_for_these_energies": {"favours_the_defect": "most", "chemical_potentials_from_elements_at_0_K_eV": {"O": -6.4}, "in_equilibrium_with": ["the phases into which the crystal would decompose, in its place", "solid YBi from the Materials Project", "solid Y₂O₃ from the Materials Project", "solid Y₅Bi₃ from the Materials Project"]}, "opposite_growth": {"chemical_potentials_from_elements_at_0_K_eV": {"O": -5.57}, "in_equilibrium_with": ["the phases into which the crystal would decompose, in its place", "solid YBi from the Materials Project", "solid Y₂O₃ from the Materials Project", "solid Y₂BiO₂ from the Materials Project"], "adds_to_formation_energy_eV": 0.83}, "unpaired_electrons": {"0": 0, "-1": 1, "-2": 0}, "capture_of_a_carrier": {"charge_before": 0, "captures": "electron", "zero_phonon_line_eV": 0.42, "relaxation_energy_eV": 0.38, "mean_phonon_energy_meV": 28, "huang_rhys_factor": 13.6, "classical_barrier_to_nonradiative_capture_eV": 0.0, "emission_peak_if_radiative_eV": null, "emission_width_at_300_K_eV": null}}, "structure": {"cell": {"a": 13.114, "b": 3.897, "c": 11.737, "beta": 118.43}, "sites": [["Y", "4i", 0.1221, 0, 0.4403], ["Y", "4i", 0.1291, 0, 0.9038], ["Y", "4i", 0.3459, 0, 0.795], ["Bi", "4i", 0.3815, 0, 0.3197], ["O", "4i", 0.0623, 0, 0.1911], ["O", "4i", 0.3108, 0, 0.5922], ["O", "4i", 0.3374, 0, 0.9857]], "relaxed_in": "r²SCAN", "starting_structure": "a guess, made by putting other elements into another crystal's structure, and relaxing or resizing it with learned potentials"}, "ground_state": {"method": "r²SCAN", "program": "our DFT code", "energy_above_hull_meV_per_atom": 36, "magnetic_order": "none"}, "notes_on_the_results": {"notes": ["Charges from +2 to −4 were calculated, in a supercell of 70 atoms whose images lie 11.7 Å apart. There, at one mean-value k-point, away from Γ, VASP relaxed 18 defect structures with PBEsol, and then, with r²SCAN, the best at each charge that the defect held. A relaxation stops, often at its first step in the second functional, once it is predicted to gain under 4 meV more in the first or 8 meV in the second, and that gain is counted. One that runs out of steps may have up to 50 meV left. The size correction (after Kumagai and Oba) uses a static permittivity of 21 to 29 by axis. Of three sites it is on the one that is lowest at a charge of +2, by 0.05 and 0.17 eV in PBEsol. Its other charges were started only there, and on another site its levels may differ.", "Aligned by the mean electrostatic potential, HSE06's valence-band top lies 0.10 eV below r²SCAN's, and its conduction-band bottom 0.16 eV above r²SCAN's, whose gap is 0.45 eV with the supercell's settings. These values leave out spin–orbit coupling, which hardly changes the ground state's gap. Unless it is said below, a deep level stays put while those edges move, so its depth changes by that edge's shift.", "At a charge of 0, its 4 nearest Y (at first 2.26 to 2.43 Å away) move about 0.1 Å outwards. At a charge of −1, with one unpaired electron and 80% of the atoms' spin on five Y, its 4 nearest Y (at first 2.26 to 2.43 Å away) move by under 0.05 Å on average. At a charge of −2, its 4 nearest Y (at first 2.26 to 2.43 Å away) move about 0.05 Å outwards. At a charge of −3, with one unpaired electron and 67% of the atoms' spin on five Y, its 4 nearest Y (at first 2.26 to 2.43 Å away) move by under 0.05 Å on average.", "These energies put the crystal 36 meV per atom above its competing phases of other formulas, so it is taken as level with them, which narrows the chemical potentials' range or fixes them.", "At a charge of 0 the defect can capture an electron from the conduction-band bottom, which frees 0.42 eV. The atoms then move, by 2.4 amu^½ Å in mass-weighted distance, and give 0.38 eV to phonons, so the emission peaks at 0.03 eV. Of that relaxation, 0.12 eV is the correction for the cell's size, mostly for the ions' polarisation beyond it. The motion and its forces are only those within the cell. By the forces that set off that motion, the phonons' mean energy is 28 meV, and so the Huang–Rhys factor is 14. That makes the band 0.24 eV wide at half its height in the cold, and 0.35 eV at 300 K. The two states' parabolas cross 0.00 eV up, which is the classical barrier to capture without light. Any error in HSE06's gap passes into these energies. Stiff modes rule the phonons' mean energy, so the Huang–Rhys factor is a lower bound. By these energies so much of what the capture frees goes to phonons that it would hardly give light, so its peak and width are only for information. In our tests in GaN, this method's emission peaks were 0.15 to 0.9 eV too low.", "That near the conduction-band bottom, and at so high a charge, (−1/−2) may not lie in the gap at all, given the error of the correction for the cell's size. At a charge of −3 the defect has more electrons than its kind usually holds. The extra electrons may be trapped on the host's atoms beside it, and no run shows whether they would be lower if trapped far away. Not every starting structure settled in the search for a distortion that traps a hole at a charge of −2, so a lower state at a charge of −1 may have been missed.", "A charge more negative than −2 would be unusual for this defect, and isn't counted. Whether a charge more negative than −2 is stable isn't known, since that turns on an energy that this method can't give.", "These numbers aren't settled, and are only for information. With the Fermi level at the valence-band top, the formation energy came out at 1.52 eV at a charge of −3 and 2.26 eV at −4. Counted from the valence-band top, the runs put the level (−2/−3) at 0.52 eV.", "O₂ is taken as no richer than at 1000 K and 1 bar, and all else is at 0 K. With the Fermi level less than 0.21 eV below the conduction-band bottom its energy is below zero, so it would form until it had pushed the Fermi level back.", "The charge −1 is stable by only 0.07 eV, which is within this method's error, so it may not be stable at all.", "The remaining notes are on the crystal's structure and ground state.", "In r²SCAN, a gap as narrow as this crystal's is often half the real one, or less."]}, "run_times": {"this_property": ["Our DFT code, r²SCAN single point (14 atoms, 36 k-points): 9 s on 4 vCPUs (AMD EPYC).", "Our DFT code, HSE06 single point with band energies, 2 runs (14 atoms, 81 k-points): 3.1 min (bands at 3 k-points) and 4.1 min (bands at 1 k-point) on 16 vCPUs (AMD EPYC).", "Our DFT code, r²SCAN single point with band energies (14 atoms, 100 k-points, bands at 4 k-points): 19 s on 4 vCPUs (AMD EPYC).", "Our DFT code, r²SCAN DFPT Γ-point phonons, permittivity and Born charges with their ground state (14 atoms, 108 k-points, 192-point k-mesh for the density and further k-points of its own for the field's response): 4.4 min on 16 vCPUs (AMD EPYC).", "pydefect, finite-size charge corrections, 22 runs: 2 to 3 s each on 4 vCPUs, summing to 46 s.", "Its runs, timed or not, include those on the perfect crystal, and any on an element, but not those behind its hull of competing phases."]}}